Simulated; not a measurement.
{"formula": "LaMn2O5", "space_group": "Pbam", "property": "orbital make-up of the electronic states", "method": {"name": "r²SCAN+U (U = 1.7 eV on Mn), with Löwdin's projections of the states", "program": "our DFT code", "known_error": "In our tests on eleven compounds of Cr to Ni, VASP's U, which acts on other orbitals than our DFT code's, gave the d states 1 to 9 points more of the valence edge, in one made the lowest empty state another band's, and moved the d states' centre up by up to 0.4 eV and the anion's p down by up to 0.6 in the five where those were compared, while another choice of orbitals often changes a share by 10 to 60% of itself."}, "notes": ["Our DFT code projects the states on free atoms' orbitals, made orthogonal by Löwdin's method, and our own script averages over energy, so counts and shares are approximate.", "A shell's centre is the mean energy of the middle 80% of its filled states, over all its element's atoms, and its marks are the means around their 10% and 90% points. Its count includes its share of the bonds, so a formally empty shell has one too.", "What a shell has below the lowest energy that is counted, as in the 2s bands of N, O and F, is left out, so its count can be short.", "Energies are from the valence-band top, and states are counted down to −12 eV. A shell may have gaps between its marks, so its centre is a mean and needn't be a level. Weight in a distant band can pull a mark far out, and the centre too.", "The U lowers the filled states of the shell that it acts on and raises the empty ones, so these figures depend on its size.", "The shares of the highest filled and the lowest empty state are means over any states that are degenerate with them. Those within 0.3 eV can differ, since a flatter band nearby can outweigh that state.", "The rest of the states lies in shells that aren't named, such as most elements' outer s, or in no orbital, as between the atoms. Most metals' empty p shells aren't projected on, so their neighbours' counts and shares take in part of that weight.", "The d shell of La is wide enough to take in part of the neighbours' states, so its weight in the filled states can be too high.", "The f shell of La is empty in the free atom, so its count is mixed in from other states, and its weight in the filled states depends much on the projection.", "The remaining notes are on the crystal's structure and ground state.", "In our tests on oxides, the gap in r²SCAN with a U missed measured ones by 0.5 eV on average, and was about as often too wide as too narrow.", "r²SCAN+U can choose the wrong magnetic order, or give one to a crystal that really has none."], "caution": "The crystal's structure or ground state is in some doubt; see the notes after the results.", "structure": {"cell": {"a": 7.695, "b": 8.715, "c": 5.744}, "sites": [["La", "4g", 0.1462, 0.3268, 0], ["Mn", "4e", 0, 0, 0.2594], ["Mn", "4h", 0.0886, 0.6485, 0.5], ["O", "4f", 0, 0.5, 0.281], ["O", "4g", 0.1524, 0.0499, 0], ["O", "4h", 0.1507, 0.061, 0.5], ["O", "8i", 0.0942, 0.7946, 0.2524]], "relaxed_in": "r²SCAN+U (U = 1.7 eV on Mn)", "starting_structure": "a calculated one from the Materials Project"}, "values": {"filled_shells": {"La 5d": {"electrons_per_atom": 1.1, "centre_eV": -3.12, "lower_mark_eV": -5.1, "upper_mark_eV": -1.2}, "La 4f": {"electrons_per_atom": 0.2, "centre_eV": -2.12, "lower_mark_eV": -4.3, "upper_mark_eV": -0.6}, "Mn 3d": {"electrons_per_atom": 4.8, "centre_eV": -3.5, "lower_mark_eV": -5.4, "upper_mark_eV": -0.8}, "O 2p": {"electrons_per_atom": 4.9, "centre_eV": -2.66, "lower_mark_eV": -4.9, "upper_mark_eV": -0.7}}, "shares_within_0.3_eV_of_the_valence_band_top_percent": {"O 2p": 67, "Mn 3d": 28, "La 5d": 1, "La 4f": 1, "the rest": 4}, "shares_within_0.3_eV_of_the_conduction_band_bottom_percent": {"Mn 3d": 55, "O 2p": 34, "La 5d": 3, "La 4f": 1, "the rest": 8}, "shares_of_the_highest_filled_state_percent": {"O 2p": 63, "Mn 3d": 32, "La 4f": 1, "the rest": 4}, "shares_of_the_lowest_empty_state_percent": {"Mn 3d": 57, "O 2p": 30, "La 5d": 3, "La 4f": 1, "the rest": 9}}, "ground_state": {"method": "r²SCAN+U", "program": "our DFT code", "energy_above_hull_meV_per_atom": 0, "magnetic_order": "antiferromagnetic"}, "notes_on_the_results": {"notes": ["The remaining notes are on the crystal's structure and ground state.", "The electrons with a U may settle in several states, and this is the lowest that a search found in this cell."]}, "run_times": {"this_property": ["Our DFT code, r²SCAN+U single point with density of states (64 atoms, 60 k-points, 320-point k-mesh for the density of states, spin-polarised): 15 min on 16 vCPUs (AMD EPYC)."]}}